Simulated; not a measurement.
{"formula": "Sr2Ag3Ge", "space_group": "Pmm2", "property": "plasma frequency and Fermi velocity", "method": {"name": "r²SCAN", "program": "The DFT code and BoltzTraP2 26.3.1", "known_error": "In our tests on 28 metals, its plasma frequencies missed the measured ones by 13% in the median and were mostly too high, most of all in the magnets Fe and FeSn, at 1.7 and 2.6 times the measured."}, "notes": ["BoltzTraP2 interpolated the bands from 584 irreducible k-points. The sums over the Fermi surface are at 300 K, without spin–orbit coupling. The plasma frequency is Drude's, unscreened. All electrons are taken to have one mean free path λ, which isn't calculated. Correlations that make electrons heavier are left out."], "values": {"plasma_frequency_eV": 4.14, "rms_fermi_velocity_1e5_m_per_s": 6.63, "resistivity_times_mean_free_path_1e-16_ohm_m2": 20.4, "lowest_plasma_frequency_eV": 3.73, "highest_plasma_frequency_eV": 4.62, "resistivity_times_mean_free_path_along_best_axis_1e-16_ohm_m2": 16.4, "resistivity_times_mean_free_path_along_worst_axis_1e-16_ohm_m2": 25.0}, "structure": {"cell": {"a": 4.084, "b": 4.699, "c": 8.103}, "sites": [["Sr", "1a", 0, 0, 0], ["Sr", "1b", 0, 0.5, 0.5056], ["Ag", "1c", 0.5, 0, 0.3396], ["Ag", "1c", 0.5, 0, 0.6856], ["Ag", "1d", 0.5, 0.5, 0.1572], ["Ge", "1d", 0.5, 0.5, 0.8278]], "relaxed_in": "r²SCAN", "starting_structure": "a calculated one from the Alexandria database"}, "ground_state": {"method": "r²SCAN", "program": "dft", "energy_above_hull_meV_per_atom": 51, "magnetic_order": "none"}, "notes_on_the_results": {"notes": ["The plasma frequency is 4.62 eV along a, 4.01 along c and 3.73 along b, with a root mean square of 4.14. On their own k-mesh, these sums have 0.39 states per eV and atom at the Fermi level.", "The resistivity times λ is 16.4 × 10⁻¹⁶ Ω m² along a, 21.6 along c and 25.0 along b, with a harmonic mean of 20.4."]}, "run_times": {"this_property": ["r²SCAN single point with band energies (6 atoms, 280 k-points, bands at 92 k-points): 28 s on 4 vCPUs (Intel Xeon).", "r²SCAN single point with band energies, 4 runs (6 atoms, 280 k-points): from 8 s (bands at 230 k-points) to 17 s (bands at 584 k-points) on 16 vCPUs (AMD EPYC), summing to 53 s.", "BoltzTraP2, band interpolation and Boltzmann transport, 3 runs (6 atoms, 4 bands): from 6 s (92 irreducible k-points) to 11 s (584 irreducible k-points) on 4 vCPUs (AMD EPYC), summing to 25 s.", "Together these used 18 vCPU-minutes."]}}